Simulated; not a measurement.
{"formula": "Bi6WO12", "space_group": "R-3", "property": "point defect", "of": {"defect": "interstitial Bi"}, "method": {"name": "r²SCAN+rVV10 supercell at one k-point, searched from several starting structures in PBEsol, relaxed in VASP, given its energies by single points in our DFT code, corrected for its size, and set against HSE06's band edges", "program": "VASP 6.6.1 for the supercells' structures, with our DFT code for their energies, our DFT code for the band edges and the permittivity, and pydefect 0.10.1 for the correction", "known_error": "This sort of defect wasn't checked systematically, but donors' levels deeper than 0.1 eV were 0.4 eV from measured ones on average, and anion vacancies' 0.6 eV; formation energies were 0.5 eV off for Schottky and Frenkel pairs, nearly all in halides, and a like calculation of neutral oxygen vacancies was 0.8 eV off. All those tests but the oxygen vacancies' had VASP's energies for the supercells, and not our DFT code's. The cells weren't relaxed again in our DFT code, which would usually change the energies only slightly."}, "notes": ["Charges from +3 to −1 were calculated, in a supercell of 76 atoms whose images lie 10.4 Å apart. There, at one mean-value k-point, away from Γ, VASP relaxed 19 defect structures with PBEsol, and then, with r²SCAN+rVV10, the best at each charge that the defect held. A relaxation stops, often at its first step in the second functional, once it is predicted to gain under 4 meV more in the first or 8 meV in the second, and that gain is counted. One that runs out of steps may have up to 50 meV left. The size correction (after Kumagai and Oba) uses a static permittivity of 37 to 82 by axis.", "Only its likeliest places were calculated, so a lower one may have been missed. Only the nearest neighbours are listed, so longer bonds may be left out. In such a compound of Bi and W, HSE06's gap may be too wide as well as too narrow, and the levels' depths err with it. The edges' error also passes into the formation energies of charged states, and of those with a shallow or localised carrier.", "The remaining notes are on the crystal's structure and ground state.", "Without spin–orbit coupling, a wide gap in r²SCAN+rVV10 of an oxide of Bi is typically within about 10% of the measured edge of absorption.", "With spin–orbit coupling a gap in r²SCAN+rVV10 is usually too narrow, so it needn't be nearer the real one than the gap without."], "caution": "Some of these results are doubtful; see the notes after them.", "values": {"host_band_gap_eV": 3.33, "stable_charges": null, "transition_levels": [{"charges": "+3/+1", "above_valence_band_eV": 2.01, "below_conduction_band_eV": 1.31}, {"charges": "+1/-1", "above_valence_band_eV": 2.29, "below_conduction_band_eV": 1.03}], "formation_energy_with_fermi_level_at_valence_band_top_eV": {"+3": -2.12, "+2": 0.44, "+1": 1.91, "0": null, "-1": 6.49}, "formation_energy_with_fermi_level_in_mid_gap_eV": 2.87, "growth_for_these_energies": {"favours_the_defect": "most", "chemical_potentials_from_elements_at_0_K_eV": {"Bi": 0.0}, "in_equilibrium_with": ["the phases into which the crystal would decompose, in its place", "elemental Bi"]}, "opposite_growth": {"chemical_potentials_from_elements_at_0_K_eV": {"Bi": -1.72}, "in_equilibrium_with": ["the phases into which the crystal would decompose, in its place", "O₂ gas at 1000 K and 1 bar", "solid Bi₂O₃ from the Materials Project"], "adds_to_formation_energy_eV": 1.71}}, "structure": {"cell": {"a": 10.357, "c": 9.315}, "sites": [["Bi", "18f", 0.0474, 0.2407, 0.6582], ["W", "3a", 0, 0, 0], ["O", "18f", 0.0423, 0.1704, 0.8835], ["O", "18f", 0.0398, 0.2012, 0.3869]], "relaxed_in": "r²SCAN+rVV10", "starting_structure": "a calculated one from the Alexandria database"}, "ground_state": {"method": "r²SCAN+rVV10", "program": "our DFT code", "energy_above_hull_meV_per_atom": 16, "magnetic_order": "none"}, "notes_on_the_results": {"notes": ["Aligned by the mean electrostatic potential, HSE06's valence-band top lies 0.45 eV below r²SCAN+rVV10's, and its conduction-band bottom 0.33 eV above r²SCAN+rVV10's, whose gap is 2.54 eV with the supercell's settings. These values leave out spin–orbit coupling, which narrows the ground state's gap by 0.53 eV. Unless it is said below, a deep level stays put while those edges move, so its depth changes by that edge's shift.", "The formation energies and levels are from single points in our DFT code with r²SCAN+rVV10, at the same k-point, on the structures that VASP relaxed: the perfect cell's and the defect's at charges of +3, +2, +1, 0 and −1. The elements' energies are our DFT code's too, as the chemical potentials are. The structures, the spins and the orbitals that decide which states count are VASP's. So are r²SCAN's own gap and band edges above.", "The level (+3/+1) takes more than one electron at once (negative U), and there the charge +2 lies 0.54 eV higher. The level (+1/−1) takes more than one electron at once, but a charge between may be stable, so a negative U isn't shown.", "At a charge of +3, it has 4 O at 2.14 to 2.53 Å. At a charge of +1, it has 4 O at 2.23 to 2.47 Å, and one Bi atom has moved 1.2 Å away from it. At a charge of −1, it has 2 O at 2.24 to 2.30 Å, and one O atom has moved 1.4 Å off its site.", "These energies put the crystal 16 meV per atom above its competing phases of other formulas, which is within the functional's error, so it is taken as level with them, which narrows the chemical potentials' range or fixes them.", "The search stops at a charge of +3, though the defect has more electrons to lose. So a level may be missing, and the formation energy too high where the Fermi level is low.", "A separate search, for the crystal's doping limits, found this defect lower, with a formation energy at the valence-band top of −3.48 eV at a charge of +5 (for a charged state, that is VASP's energy plus the two codes' difference in this study). So which charges are stable isn't settled, nor is any level or energy that this undercuts.", "O₂ is taken as no richer than at 1000 K and 1 bar, and all else is at 0 K. With the Fermi level near enough to the valence-band top its energy is below zero, so it would form until it had pushed the Fermi level back.", "At some charges this defect may be lower with a carrier that traps itself beside it, since such a trap wasn't sought at every charge. So the values that this is likeliest to change aren't given, and the others are for the structures that were found."]}, "run_times": {"this_property": ["Our DFT code, r²SCAN single point, 2 runs (19 atoms): 6 s (54 k-points) and 16 s (162 k-points) on 4 vCPUs (Intel Xeon 6975P-C).", "Our DFT code, r²SCAN single point with band energies, 3 runs (19 atoms): from 12 s (54 k-points, bands at 40 k-points) to 15 s (54 k-points, bands at 47 k-points) on 4 vCPUs, summing to 39 s.", "Our DFT code, HSE06 single point with band energies (19 atoms, 54 k-points, bands at 3 k-points): 2.0 min on 16 vCPUs (AMD EPYC).", "Our DFT code, r²SCAN DFPT Γ-point phonons, permittivity and Born charges with their ground state (19 atoms, 4×4×4 k-mesh, further k-points of its own for the field's response): 67 s on 16 vCPUs (AMD EPYC).", "pydefect, finite-size charge corrections, 22 runs: 2 to 4 s each on 4 vCPUs (AMD EPYC), summing to 63 s.", "Our DFT code, r²SCAN+rVV10 single point, 6 runs (1 k-point): from 54 s (76 atoms) to 2.2 min (77 atoms, spin-polarised) on 4 vCPUs (Intel Xeon), summing to 8.9 min.", "Our DFT code, r²SCAN+rVV10 single point with band energies (19 atoms, 80 k-points, bands at 4 k-points): 26 s on 4 vCPUs (Intel Xeon).", "Its runs, timed or not, include those on the perfect crystal, and any on an element, but not those behind its hull of competing phases."]}}